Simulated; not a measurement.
{"formula": "Na4MgTeO6", "space_group": "C2", "property": "point defect", "of": {"defect": "Mg on Na's site", "site": ["Na", "2b", 0, 0.1597, 0.5]}, "method": {"name": "r²SCAN supercell at one k-point, searched from several starting structures in PBEsol, corrected for its size, and set against HSE06's band edges", "program": "VASP 6.6.1, with our DFT code for the band edges and the permittivity, and pydefect 0.10.1 for the correction"}, "notes": ["The remaining notes are on the crystal's structure and ground state.", "The gap in r²SCAN is typically 20 to 30% too narrow, by our tests."], "caution": "Some of these results are doubtful; see the notes after them.", "structure": {"cell": {"a": 5.449, "b": 9.397, "c": 5.67, "beta": 109.25}, "sites": [["Na", "2a", 0, 0, 0], ["Na", "2a", 0, 0.3177, 0], ["Na", "2a", 0, 0.6637, 0], ["Na", "2b", 0, 0.1597, 0.5], ["Mg", "2b", 0, 0.8273, 0.5], ["Te", "2b", 0, 0.4927, 0.5], ["O", "4c", 0.2001, 0.6477, 0.7077], ["O", "4c", 0.225, 0.4811, 0.296], ["O", "4c", 0.2361, 0.351, 0.709]], "relaxed_in": "r²SCAN", "starting_structure": "a guess, made by putting other elements into another crystal's structure, and relaxing or resizing it with learned potentials"}, "values": {"host_band_gap_eV": 4.6, "stable_charges": [1, 0], "further_charges_may_be_stable": true, "transition_levels": [{"charges": "+1/0", "above_valence_band_eV": null, "below_conduction_band_eV": null}], "formation_energy_with_fermi_level_at_valence_band_top_eV": {"+1": -2.77, "0": null, "-1": 5.85}, "formation_energy_with_fermi_level_in_mid_gap_eV": -0.47, "growth_for_these_energies": {"favours_the_defect": "most", "chemical_potentials_from_elements_at_0_K_eV": {"Mg": -3.82, "Na": -1.63}, "in_equilibrium_with": ["solid MgO from the Materials Project", "solid Na₂TeO₃ from the Materials Project"]}, "opposite_growth": {"chemical_potentials_from_elements_at_0_K_eV": {"Mg": -5.12, "Na": -1.69}, "in_equilibrium_with": ["O₂ gas at 1000 K and 1 bar", "solid Na₄TeO₅ from the Materials Project", "solid Na₆TeO₆ (structure by analogy)"], "adds_to_formation_energy_eV": 1.25}, "unpaired_electrons": {"+1": 0, "0": 1}}, "ground_state": {"method": "r²SCAN", "program": "our DFT code", "energy_above_hull_meV_per_atom": 0, "magnetic_order": "none"}, "notes_on_the_results": {"notes": ["Charges from +1 to −1 were calculated, in a supercell of 96 atoms whose images lie 10.9 Å apart. There, at one mean-value k-point, away from Γ, VASP relaxed 13 defect structures with PBEsol, and then, with r²SCAN, the best at each charge that the defect held. A relaxation stops, often at its first step in the second functional, once it is predicted to gain under 4 meV more in the first or 8 meV in the second, and that gain is counted. One that runs out of steps may have up to 50 meV left. The size correction (after Kumagai and Oba) uses a static permittivity of 6.8 to 10.8 by axis. Of three sites it is on the one that is lowest at a charge of +1, by 0.76 and 0.79 eV in PBEsol. Its other charges were started only there, and on another site its levels may differ. Of the four sites that Na has, only three were calculated.", "Aligned by the mean electrostatic potential, HSE06's valence-band top lies 0.86 eV below r²SCAN's, and its conduction-band bottom 0.27 eV above r²SCAN's, whose gap is 3.48 eV with the supercell's settings. These values leave out spin–orbit coupling, which hardly changes the ground state's gap. Unless it is said below, a deep level stays put while those edges move, so its depth changes by that edge's shift.", "It isn't known whether the defect can turn negative.", "At a charge of +1, it has 6 O at 2.14 to 2.17 Å, where Na had 6 O at 2.30 Å. At a charge of 0 the defect has the localised electron. 26% of its orbital is on one Te, with 69% in all on six O nearby. The Te's 6 bonds to O, of 1.93 to 1.99 Å, lengthen by between 0.10 and 0.17 Å.", "The following capture's numbers are only for information, and aren't settled, since the energy of one of its two charges isn't. At a charge of 0 the defect can capture a hole from the valence-band top, which frees 3.49 eV. The atoms then move, by 1.6 amu^½ Å in mass-weighted distance, and give 1.58 eV to phonons, so the emission peaks at 1.91 eV. Of that relaxation, 0.41 eV is the correction for the cell's size, mostly for the ions' polarisation beyond it. The motion and its forces are only those within the cell. By the forces that set off that motion, the phonons' mean energy is 64 meV, and so the Huang–Rhys factor is 25. That makes the band 0.75 eV wide at half its height in the cold, and 0.82 eV at 300 K. The two states' parabolas cross 0.58 eV up, which is the classical barrier to capture without light. Any error in HSE06's gap passes into these energies.", "At a charge of −1 the extra electrons spread widely from each of the search's usual starting structures that settled in PBEsol, whose conduction band lies too low. So four distorted starting structures were relaxed again at a k-point where that band lies 0.69 eV higher. The lowest structure that kept those electrons localised was relaxed in r²SCAN at the usual k-point, and kept them there too.", "At a charge of 0 the electron is loosely trapped. In our tests such ones came out up to 1.1 eV deeper than in HSE06, so that charge's energy and levels aren't settled.", "These numbers aren't settled, and are only for information. With the Fermi level at the valence-band top, the formation energy came out at 0.72 eV at a charge of 0. A localised carrier's energy is from an orbital of the distorted cell without it, and moves with its band edge from r²SCAN to HSE06. Counted from the valence-band top, the runs put the level (+1/0) at 3.50 eV.", "O₂ is taken as no richer than at 1000 K and 1 bar, and all else is at 0 K. With the Fermi level less than 2.77 eV above the valence-band top its energy is below zero, so it would form until it had pushed the Fermi level back.", "Only the nearest neighbours are listed, so longer bonds may be left out. HSE06 often makes so wide a gap too narrow, by a few tenths of an eV or, in the widest, by over 2 eV, so levels may lie further from one edge or both than is given, and one just inside the true gap may be missed. The edges' error also passes into the formation energies of charged states, and of those with a shallow or localised carrier.", "Another form of this crystal is 1 meV per atom lower, so this one may be unstable to a distortion that this supercell can't hold."], "on_the_method": {"known_error": "This sort of defect wasn't checked systematically, but donors' levels deeper than 0.1 eV were 0.4 eV from measured ones on average, and anion vacancies' 0.6 eV; formation energies were 0.5 eV off for Schottky and Frenkel pairs, nearly all in halides, and a like calculation of neutral oxygen vacancies was 0.8 eV off."}}, "run_times": {"this_property": ["Our DFT code, r²SCAN single point (12 atoms, 84 k-points): 12 s on 4 vCPUs (Intel Xeon).", "Our DFT code, HSE06 single point with band energies (12 atoms, 36 k-points, bands at 1 k-point): 48 s on 16 vCPUs (Intel Xeon).", "Our DFT code, r²SCAN single point with band energies (12 atoms, 135 k-points, bands at 4 k-points): 17 s on 4 vCPUs (Intel Xeon).", "Our DFT code, r²SCAN DFPT Γ-point phonons, permittivity and Born charges with their ground state (12 atoms, 84 k-points, further k-points of its own for the field's response): 41 s on 16 vCPUs (Intel Xeon).", "pydefect, finite-size charge corrections, 19 runs: 1 to 3 s each on 4 vCPUs (AMD EPYC), summing to 34 s.", "Its runs, timed or not, include those on the perfect crystal, and any on an element, but not those behind its hull of competing phases."]}}